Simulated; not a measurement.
{"formula": "ScTi3N4", "space_group": "Cmmm", "property": "electric field gradients and quadrupole couplings", "method": {"name": "r²SCAN", "program": "dft", "known_error": "In our tests on 74 crystals, 83 quadrupole couplings of various elements lay typically 10% from the measured ones, and within 25% four times in five, though small ones can be far off."}, "notes": ["The gradients are for atoms at rest. Vzz is the tensor's principal value of largest size. A coupling is the size of eQVzz/h, for the isotope's tabulated quadrupole moment Q (Stone, IAEA, INDC(NDS)-0833, 2021). A site's number counts its element's sites in the structure's order."], "caution": "Some of these results are doubtful; see the notes after them.", "values": {"sites": {"Sc": {"Vzz_1e21_V_per_m2": 0.16, "asymmetry": 0.61, "Vzz_axis": "along c", "isotope": "45Sc", "quadrupole_coupling_size_MHz": 0.872, "highest_NQR_line_MHz": 0.179}, "Ti1": {"Vzz_1e21_V_per_m2": -0.28, "asymmetry": 0.47, "isotope": "49Ti", "quadrupole_coupling_size_MHz": 1.69, "highest_NQR_line_MHz": 0.354}, "Ti2": {"Vzz_1e21_V_per_m2": -0.48, "asymmetry": 0.52, "isotope": "49Ti", "quadrupole_coupling_size_MHz": 2.86, "highest_NQR_line_MHz": 0.595}, "N1": {"Vzz_1e21_V_per_m2": 0.66, "asymmetry": 0.15, "isotope": "14N", "quadrupole_coupling_size_MHz": 0.327, "highest_NQR_line_MHz": 0.258}, "N2": {"Vzz_1e21_V_per_m2": -0.67, "asymmetry": 0.05, "isotope": "14N", "quadrupole_coupling_size_MHz": 0.329, "highest_NQR_line_MHz": 0.251}}}, "structure": {"cell": {"a": 6.077, "b": 8.579, "c": 3.031}, "sites": [["Sc", "2a", 0, 0, 0], ["Ti", "2b", 0.5, 0, 0], ["Ti", "4f", 0.25, 0.25, 0.5], ["N", "4h", 0.2587, 0, 0.5], ["N", "4i", 0, 0.2541, 0]], "relaxed_in": "r²SCAN", "starting_structure": "a calculated one from the Alexandria database"}, "ground_state": {"method": "r²SCAN", "program": "dft", "energy_above_hull_meV_per_atom": 11, "magnetic_order": "none"}, "notes_on_the_results": {"notes": ["At Sc, a coarser mesh of k-points changes the gradient by 7%.", "At Ti1, Ti2, N1 and N2, a coarser mesh of k-points may change the gradient by up to a quarter, or by 0.04 × 10²¹ V/m² where it is small."]}, "run_times": {"this_property": ["r²SCAN single point with electric field gradients, 2 runs (8 atoms): 7 s (2,448 k-points) and 15 s (5,376 k-points) on 16 vCPUs (AMD EPYC)."]}}